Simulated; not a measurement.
{"formula": "Ba6Ni7F26", "space_group": "Immm", "property": "Bader charges", "method": {"name": "r²SCAN+U (U = 2.4 eV on Ni), with Bader's analysis of the density", "program": "our DFT code", "known_error": "In our tests on over 100 crystals, our DFT code's and VASP's mean charges of an element differed by 0.01 e in the median, and by about 0.3 e at most, in perchlorates, where our DFT code's match a calculation with all the electrons."}, "notes": ["A Bader charge is not an oxidation state: in a salt it's usually smaller, and in an alloy it also counts how the atoms share the space.", "Our own script averages the atoms' charges, and gives any maximum of the density on a bond between two like atoms of a non-metal or metalloid to those atoms.", "The remaining notes are on the crystal's structure and ground state.", "In our tests on five chlorides and bromides, the gap in r²SCAN with a U was up to 1.5 eV too narrow. We have tested no fluoride, whose gap may be several eV too narrow.", "r²SCAN+U can choose the wrong magnetic order, or give one to a crystal that really has none."], "values": {"mean_charges_e": {"Ba": 1.74, "Ni": 1.48, "F": -0.8}, "mean_basin_volumes_Å3": {"Ba": 22.9, "Ni": 8.7, "F": 13.1}}, "structure": {"cell": {"a": 5.867, "b": 12.201, "c": 15.056}, "sites": [["Ba", "4i", 0, 0, 0.1463], ["Ba", "8l", 0, 0.2387, 0.3517], ["Ni", "2b", 0, 0.5, 0.5], ["Ni", "4f", 0.2525, 0.5, 0], ["Ni", "4g", 0, 0.2322, 0], ["Ni", "4j", 0.5, 0, 0.274], ["F", "4i", 0, 0, 0.4091], ["F", "4j", 0.5, 0, 0.1317], ["F", "4j", 0.5, 0, 0.4089], ["F", "8l", 0, 0.2204, 0.1289], ["F", "8n", 0.2507, 0.1121, 0], ["F", "8n", 0.2623, 0.3356, 0], ["F", "16o", 0.2351, 0.385, 0.2429]], "relaxed_in": "r²SCAN+U (U = 2.4 eV on Ni)", "starting_structure": "a guess, made by putting other elements into another crystal's structure, and relaxing or resizing it with learned potentials"}, "ground_state": {"method": "r²SCAN+U", "program": "our DFT code", "energy_above_hull_meV_per_atom": 0, "magnetic_order": "ferrimagnetic"}, "run_times": {"this_property": ["Our DFT code, r²SCAN+U single point with Bader charges (39 atoms, 80 k-points, spin-polarised): 76 s on 16 vCPUs (AMD EPYC)."]}}